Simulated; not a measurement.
{"material": "amorphous Sb₄₈Si₁₅Te₃₇", "family": "selector and phase-change alloys", "design": {"base": "Sb", "second": "Si", "second_percent": 15, "third": "Te", "third_percent": 37, "fourth": null, "fourth_percent": 0}, "nominal_atomic_percent": {"Sb": 48.0, "Si": 15.0, "Te": 37.0}, "method": "A learned potential (a NEP) cooled 6 melts of about 100 atoms (starting temperature 1200 K) at 0.7 K/ps, under 0.3 GPa, and another, PET-MAD, annealed them. r²SCAN+rVV10 then relaxed each glass's atoms and volume at 0 K. The melts were cooled under a load, which was chosen to bring six trial glasses near their measured densities. So fast a quench leaves more disorder than a real glass has, and the composition may really crystallise or unmix. The cells were relaxed in r²SCAN+rVV10 at one k-point, without spin, first by VASP and then more tightly by our DFT code, which moved a cell's atoms by up to 1.08 Å. The density, the neighbours, the spectrum and HSE06's levels are our DFT code's, of the cells as it left them. The moduli, the formation energy and any dielectric constant are VASP's, of the cells as VASP had left them. A cell counts as relaxed if no force is over 0.15 eV/Å. A learned potential proposes how the ions follow a strain or a field, and directions in which it slides are pinned. That can leave one cell's modulus a fifth too high. The moduli are Voigt's averages, an upper bound. Neighbours are counted within 0.4 Å of the sum of their covalent radii but not across four-membered rings, and their means are over the atoms. The mean bond length averages each kind of bond's median. The formation energy is from the elements' crystals and molecules, whose runs had their own cutoff and k-meshes, with no correction. The electrons' responses are plain r²SCAN's. The spectrum is our DFT code's, of independent electrons on a 2×2×2 mesh, with the empty bands raised by HSE06's shift. Tauc's line is fitted where α is 100,000 to 400,000 per cm. The index is at 1550 nm, from that spectrum alone. The index leaves out the defects' absorption, below the Tauc gap or under 0.25 eV in r²SCAN. A nearly gapless cell's index can be a fifth from the others'. The gap between a cell's HSE06 levels is left out where its gap at Γ in r²SCAN+rVV10 is under 0.25 eV, as such a cell may have a lower state with spin. In plain r²SCAN the mean gap of the cells whose HSE06 gaps are given is 0.48 eV at Γ, but 0.21 eV on the spectrum's mesh, so a gap at Γ can overstate a cell's band gap.", "check_against_measurements": {"summary": "Against measurements on chalcogenide films and glasses, this method's mean error, and its root-mean-square error in a change, were: density 3% low and 4% (32 cases, and 1 with no value); Young's modulus 14% low and 20% (32 cases); index 7% high and 11% (18 cases); dielectric constant κ 4% high and 24% (8 cases, and 2 with no value); Tauc gap 22% low and 29% (27 cases). Over amorphous materials of all sorts, they were 1% high and 2% for 50 bond lengths, and 1% high and 13% for 53 coordination numbers. Between like materials the Tauc gap did no better than predicting no change. There were too few cases to judge dielectric constant κ. No formation energy or thermal conductivity was compared. The check didn't have our DFT code's relaxation, spectra and levels, so the errors with those are untested.", "properties": {"density": {"bar": "met", "least_change_taken_as_resolved": "10%"}, "Young's modulus": {"bar": "missed, with an error in a change of 20%, against a bar of 13% and 44% for predicting no change", "least_change_taken_as_resolved": "22%"}, "refractive index": {"bar": "missed, with an error in a change of 11%, against a bar of 3.5% and 22% for predicting no change", "least_change_taken_as_resolved": "13%"}, "mean bond length": {"bar": "missed, with an error in a change of 2.7% among films, against a bar of 2% and 22% for predicting no change", "least_change_taken_as_resolved": "4%"}, "mean coordination number": {"bar": "missed, with an error in a change of 13% (15% among films), against a bar of 10% and 69% for predicting no change", "least_change_taken_as_resolved": "17%"}}, "failed": {"Tauc gap, between like materials": "an error in a change of 29%, against a bar of 9% and 24% for predicting no change"}}, "density_g_per_cm3": {"mean": 5.485, "standard_error": 0.037, "cells": 6}, "youngs_modulus_gpa": null, "refractive_index": {"mean": 4.867, "standard_error": 0.084, "cells": 6}, "tauc_gap_ev": {"mean": 0.534, "standard_error": 0.058, "cells": 6}, "mean_coordination": {"mean": 2.877, "standard_error": 0.003, "cells": 6}, "mean_bond_length_angstrom": {"mean": 2.764, "standard_error": 0.002, "cells": 6}, "formation_energy_ev_per_atom": {"mean": 0.071, "standard_error": 0.002, "cells": 6}, "reuss_lower_bound_on_youngs_modulus_gpa": null, "neighbours": {"Sb": {"Sb": {"number": 1.708, "median_distance_angstrom": 2.914}, "Si": {"number": 0.375, "median_distance_angstrom": 2.625}, "Te": {"number": 1.049, "median_distance_angstrom": 2.867}}, "Si": {"Sb": {"number": 1.2, "median_distance_angstrom": 2.625}, "Si": {"number": 1.178, "median_distance_angstrom": 2.357}, "Te": {"number": 1.633, "median_distance_angstrom": 2.542}}, "Te": {"Sb": {"number": 1.36, "median_distance_angstrom": 2.867}, "Si": {"number": 0.662, "median_distance_angstrom": 2.542}, "Te": {"number": 0.063, "median_distance_angstrom": 2.934}}}, "spectrum": {"note": "Near and below the gap it includes the defect states that so fast a quench leaves. There one cell's transition can dominate, and so coarse a mesh can exaggerate it. Points that those lowest transitions dominate are left out.", "photon_energy_ev": [1.0, 1.5, 2.0, 2.5, 3.0, 3.5], "epsilon_2": [8.692, 15.013, 18.928, 19.631, 18.465, 16.266]}, "each_cells_hse06_gap_between_levels_at_gamma_ev": [0.744, 0.405, 0.712, 0.801, 0.705, null], "hse06_shift_of_the_spectrum_ev": 0.238, "each_cells_refractive_index": [4.654, 4.843, 5.131, 5.073, 4.656, 4.872], "notes_on_the_results": {"why_null": "Values of youngs_modulus_gpa and reuss_lower_bound_on_youngs_modulus_gpa that aren't known to be sound are left out.", "remarks": ["Cell 2 gave no response to a field. As VASP had left it, its gap in r²SCAN is under 0.25 eV, which is too narrow for a finite field.", "Cell 3 gave no response to a field. The electrons didn't reach self-consistency.", "Cell 4 gave no response to a field. The electrons didn't reach self-consistency.", "HSE06's highest filled and lowest empty levels at Γ may be a defect's.", "HSE06's shift is how much further apart it puts the six levels on each side of the gap, on average, than r²SCAN does.", "Tauc's line is fitted to the cells' mean r²SCAN spectrum of independent electrons, raised by HSE06's shift, where α is 100,000 to 400,000 cm⁻¹.", "The cells that have a spectrum have a mean density of 5.485 g/cm³.", "These cells' mean spectrum absorbs at the index's wavelength (α is about 50,000 cm⁻¹), so that figure is the real part."]}, "run_times": ["melt and quench on a learned NEP in LAMMPS, and an anneal on PET-MAD-S 1.6, 6 runs (100 atoms): 631 to 1,046 s each on 4 vCPUs (AMD EPYC, Intel Xeon).", "r²SCAN+rVV10 relaxation in our DFT code, 6 runs (100 atoms): 53 to 179 s each on 8 vCPUs (AMD EPYC).", "r²SCAN optical spectrum and HSE06 levels in our DFT code, 6 runs (100 atoms): 114 to 174 s each on 16 vCPUs (AMD EPYC, Intel Xeon)."]}